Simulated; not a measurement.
{"material": "Co(0001) on Li₂SiO₃(100) (lithium metasilicate structure)", "family": "metal films on oxides and halides", "design": {"metal": "Co(0001)", "substrate": "Li2SiO3(100)"}, "interface": "Co(0001) on Li₂SiO₃(100) (lithium metasilicate structure)", "metal_structure": "hcp", "model": "A clean film on a clean face, at 0 K. It is strained to a common cell with at least six of its atoms to a layer, and never to a smaller one or a multiple of that, even where the two lattices match, so it usually meets the face at many different sites. The work of adhesion is the work to part them, or twice the metal's surface energy if that is less. The contact angle follows from it by the Young–Dupré equation.", "method": "r²SCAN+rVV10 with PAW at 450 eV, in the DFT code. The learned potential PET-MAD searched for the face's reconstruction and the film's placing, and DFT relaxed the lowest that it found, with the ceramic's lower half held and the film's outer layers rigid. There is no dipole correction. Each material's crystal and surface energy, and an insulator's band edges, were calculated once beforehand, and aren't among this design's timed runs.", "check_against_measurements": {"summary": "The work of adhesion was compared with published wetting, mostly read at second hand (Harding 1970, Ogino 1973, Li 1992, Gladkikh 2015, and others). Nearly all is of liquid drops, whose works were divided by 0.78, the median ratio of the liquids' measured tensions to the calculated surface energies. On 46 pairs, changes were 0.73 J/m² off, against 0.84 for predicting none, but changes of substrate alone were no better than predicting none, and Fe, Co and Ni on silica came out about 1 J/m² too low. So the least change is supported only for a change of metal. A single contact angle, fitted to all pairs, does better, at 0.60. Pairs that reacted in the laboratory were left out, though some are allowed here, such as Ti on MgO. The angle was not scored, and the height and the barrier are unchecked. Three pairs that were found later, on Y₂O₃ and BaTiO₃, were missed by 0.4 to 0.6 J/m², and leave those figures nearly as they are. Only 16 of the listed crystals were compared, so the rest are unchecked, as are films of Sb, Bi and compounds.", "properties": {"work of adhesion": {"bar": "missed, with an error in a change of 0.73 J/m² where at most 0.45 was allowed, and 73% of signs right where 80% were needed", "least_change_taken_as_resolved": "0.8 J/m²"}}, "failed": {"a work of adhesion's change between two substrates": "an error in a change of 0.68 J/m², against a bar of 0.45 and 0.60 for predicting no change"}}, "warnings": ["The pair was screened for reactions by a potential with no spin, which can miss this metal's."], "work_of_adhesion_J_per_m2": 0.55, "work_to_part_J_per_m2": 0.55, "work_to_part_before_sides_relax_J_per_m2": 0.75, "work_to_part_by_PET_MAD_J_per_m2": 0.5, "given_back_as_sides_relax_J_per_m2": {"film": 0.18, "ceramic": 0.02}, "contact_angle_degrees": 142, "metal_surface_energy_J_per_m2": 2.55, "ceramic_surface_energy_mean_of_both_faces_J_per_m2": 0.81, "first_layer_above_highest_ceramic_atom_angstrom": 2.37, "first_layer_to_nearest_ceramic_atom": {"Co–Li": {"least_angstrom": 2.54, "mean_angstrom": 2.83, "film_atoms": 19, "film_atoms_near_the_least": 13, "near_means_within_angstrom": 0.35}, "Co–O": {"least_angstrom": 2.13, "mean_angstrom": 2.93, "film_atoms": 19, "film_atoms_near_the_least": 2, "near_means_within_angstrom": 0.35}, "Co–Si": {"least_angstrom": 3.52, "mean_angstrom": 4.16, "film_atoms": 19, "film_atoms_near_the_least": 2, "near_means_within_angstrom": 0.35}}, "in_the_top_angstrom_of_a_cell_of_the_bare_face": "2 Li and 2 O", "area_angstrom2": 99.3, "film_principal_strains": [-0.0003, -0.0059], "angle_as_laid_between_film_shortest_in_plane_bond_and_face_shortest_repeat_degrees": 6.5, "k_mesh": [3, 3, 1], "electron_barrier_with_HSE06_edges_eV": 3.44, "ceramic_HSE06_gap_on_its_mesh_eV": 7.23, "barrier_range_over_the_middle_atoms_eV": 0.25, "barrier_definition": "The bulk's HSE06 conduction edge, lined up on the electrostatic potential at the slab's middle atoms, less the slab's r²SCAN+rVV10 Fermi level. The range is the span of those atoms' line-ups. That span is between single sites of a thin, relaxed slab, and isn't the mean's error. In 173 test designs the innermost atoms alone moved the mean by at most about 0.25 eV.", "bulk_HSE06_and_r2SCAN_edges_seconds_on_16_CPUs": 12, "crystals": ["Li₂SiO₃ is indexed in Cmc21, with a = 9.319 Å, b = 5.339 Å, c = 4.650 Å, as DFT relaxed it. It started from the Crystallography Open Database's entry 1572506, which PET-MAD relaxed first."], "structure_relaxed_by_PET_MAD": {"cell_angstrom": [[-10.679, 0.0, 0.0], [5.339, -9.301, 0.0], [0.0, 0.0, 26.747]], "elements": ["Li", "Li", "Li", "Li", "Li", "Li", "Li", "Li", "O", "O", "O", "O", "O", "O", "O", "O", "Si", "Si", "Si", "Si", "Si", "Si", "Si", "Si", "O", "O", "O", "O", "O", "O", "O", "O", "O", "O", "O", "O", "O", "O", "O", "O", "Li", "Li", "Li", "Li", "Li", "Li", "Li", "Li", "Li", "Li", "Li", "Li", "Li", "Li", "Li", "Li", "O", "O", "O", "O", "O", "O", "O", "O", "Si", "Si", "Si", "Si", "Si", "Si", "Si", "Si", "O", "O", "O", "O", "O", "O", "O", "O", "O", "O", "O", "O", "O", "O", "O", "O", "Li", "Li", "Li", "Li", "Li", "Li", "Li", "Li", "Co", "Co", "Co", "Co", "Co", "Co", "Co", "Co", "Co", "Co", "Co", "Co", "Co", "Co", "Co", "Co", "Co", "Co", "Co", "Co", "Co", "Co", "Co", "Co", "Co", "Co", "Co", "Co", "Co", "Co", "Co", "Co", "Co", "Co", "Co", "Co", "Co", "Co", "Co", "Co", "Co", "Co", "Co", "Co", "Co", "Co", "Co", "Co", "Co", "Co", "Co", "Co", "Co", "Co", "Co", "Co", "Co", "Co", "Co", "Co", "Co", "Co", "Co", "Co", "Co", "Co", "Co", "Co", "Co", "Co", "Co", "Co", "Co", "Co", "Co", "Co"], "positions_angstrom": [[-4.538, -2.345, 5.5], [0.801, -2.345, 5.5], [0.801, -6.996, 5.5], [-4.538, -6.996, 5.5], [-0.801, -4.671, 5.5], [-6.14, -4.671, 5.5], [-0.801, -0.02, 5.5], [-6.14, -0.02, 5.5], [-4.352, -4.212, 5.651], [0.988, -4.212, 5.651], [0.988, -8.863, 5.651], [-4.352, -8.863, 5.651], [-0.987, -1.887, 5.651], [-6.327, -1.887, 5.651], [-6.327, -6.538, 5.651], [-0.987, -6.538, 5.651], [-1.743, -2.292, 6.988], [-7.082, -2.292, 6.988], [3.597, -6.943, 6.988], [-1.743, -6.943, 6.988], [-3.597, -4.618, 6.988], [1.743, -4.618, 6.988], [1.743, -9.268, 6.988], [-3.597, -9.268, 6.988], [-2.046, -3.95, 6.983], [-7.385, -3.95, 6.983], [3.294, -8.6, 6.983], [-2.046, -8.6, 6.983], [-3.294, -1.625, 6.983], [-8.633, -1.625, 6.983], [2.046, -6.275, 6.983], [-3.294, -6.275, 6.983], [-1.012, -1.914, 8.359], [-6.351, -1.914, 8.359], [-6.351, -6.565, 8.359], [-1.012, -6.565, 8.359], [-4.328, -4.24, 8.359], [1.012, -4.24, 8.359], [1.012, -8.89, 8.359], [-4.328, -8.89, 8.359], [-0.838, -4.645, 8.622], [-6.178, -4.645, 8.622], [4.501, -9.295, 8.622], [-0.838, -9.295, 8.622], [-4.501, -2.32, 8.622], [0.838, -2.32, 8.622], [0.838, -6.97, 8.622], [-4.501, -6.97, 8.622], [-1.812, -2.316, 10.036], [-7.188, -2.342, 10.01], [3.512, -6.976, 10.019], [-1.855, -6.972, 10.019], [-3.499, -4.63, 10.032], [1.861, -4.629, 10.002], [1.859, -9.325, 10.014], [-3.54, -9.318, 10.032], [-1.646, -4.217, 10.378], [-6.955, -4.256, 10.273], [3.702, -8.9, 10.401], [-1.726, -8.881, 10.358], [-3.656, -1.936, 10.358], [-9.046, -1.94, 10.356], [1.654, -6.539, 10.248], [-3.687, -6.562, 10.361], [-4.434, -2.28, 11.704], [0.952, -2.303, 11.752], [0.924, -6.97, 11.588], [-4.405, -6.936, 11.732], [-0.907, -4.637, 11.722], [-6.274, -4.625, 11.662], [4.425, -9.281, 11.772], [-0.914, -9.302, 11.655], [-4.73, -3.931, 11.745], [0.624, -3.95, 11.776], [0.615, -8.62, 11.554], [-4.719, -8.584, 11.788], [-0.593, -1.624, 11.793], [-5.984, -1.648, 11.624], [-5.942, -6.27, 11.721], [-0.614, -6.286, 11.67], [-3.73, -1.766, 13.054], [-8.9, -1.844, 13.04], [1.71, -6.653, 12.921], [-3.598, -6.506, 13.053], [-1.693, -4.267, 13.076], [-7.124, -4.231, 12.934], [3.61, -8.888, 13.098], [-1.553, -8.938, 13.081], [-3.539, -4.624, 13.189], [1.801, -4.778, 13.193], [-3.583, 0.178, 13.124], [-8.788, 0.018, 13.227], [-1.888, -2.306, 13.204], [-7.127, -2.371, 13.173], [3.532, -6.956, 13.193], [-1.781, -6.991, 13.21], [-9.694, -8.033, 15.394], [-9.398, -10.606, 15.158], [-7.358, -9.028, 15.186], [-5.478, -7.565, 15.442], [-7.124, -11.497, 15.542], [-5.206, -10.025, 15.446], [-3.234, -8.545, 15.533], [-6.548, -16.378, 15.52], [-6.877, -13.895, 15.112], [-4.932, -12.487, 15.419], [-3.038, -11.013, 15.286], [-11.719, -9.444, 15.084], [-4.65, -14.915, 15.432], [-2.626, -13.436, 15.446], [-0.664, -11.996, 15.45], [-2.402, -15.864, 15.516], [-0.428, -14.423, 15.411], [-9.135, -12.978, 15.488], [1.789, -15.487, 15.198], [-10.291, -9.4, 17.144], [-9.971, -11.772, 17.314], [-8.061, -10.292, 17.243], [-6.074, -8.884, 17.288], [-7.729, -12.808, 17.328], [-5.747, -11.321, 17.349], [-3.796, -9.866, 17.322], [-12.484, -8.393, 17.338], [-7.489, -15.195, 17.232], [-5.528, -13.782, 17.252], [-3.498, -12.29, 17.283], [-1.576, -10.788, 17.197], [-5.178, -16.222, 17.353], [-3.255, -14.715, 17.335], [-1.251, -13.269, 17.334], [-8.296, -7.933, 17.288], [-0.989, -15.723, 17.321], [0.979, -14.284, 17.278], [-4.077, -7.376, 17.319], [-9.703, -8.055, 19.244], [-9.422, -10.503, 19.244], [-7.455, -9.034, 19.244], [-5.488, -7.566, 19.244], [-7.174, -11.482, 19.244], [-5.207, -10.014, 19.244], [-3.24, -8.545, 19.244], [-6.612, -16.377, 19.244], [-6.893, -13.93, 19.244], [-4.926, -12.461, 19.244], [-2.959, -10.992, 19.244], [-11.67, -9.524, 19.244], [-4.645, -14.909, 19.244], [-2.678, -13.44, 19.244], [-0.71, -11.972, 19.244], [-2.397, -15.888, 19.244], [-0.43, -14.419, 19.244], [-9.141, -12.951, 19.244], [1.819, -15.398, 19.244], [-10.265, -9.361, 21.247], [-9.984, -11.808, 21.247], [-8.017, -10.34, 21.247], [-6.05, -8.871, 21.247], [-7.736, -12.788, 21.247], [-5.769, -11.319, 21.247], [-3.802, -9.85, 21.247], [-12.514, -8.382, 21.247], [-7.455, -15.235, 21.247], [-5.488, -13.766, 21.247], [-3.521, -12.298, 21.247], [-1.554, -10.829, 21.247], [-5.207, -16.214, 21.247], [-3.24, -14.746, 21.247], [-1.273, -13.277, 21.247], [-8.298, -7.892, 21.247], [-0.992, -15.725, 21.247], [0.976, -14.256, 21.247], [-4.083, -7.403, 21.247]]}, "structure_relaxed_by_DFT": {"cell_angstrom": [[-10.679, 0.0, 0.0], [5.339, -9.301, 0.0], [0.0, 0.0, 26.747]], "elements": ["Li", "Li", "Li", "Li", "Li", "Li", "Li", "Li", "O", "O", "O", "O", "O", "O", "O", "O", "Si", "Si", "Si", "Si", "Si", "Si", "Si", "Si", "O", "O", "O", "O", "O", "O", "O", "O", "O", "O", "O", "O", "O", "O", "O", "O", "Li", "Li", "Li", "Li", "Li", "Li", "Li", "Li", "Li", "Li", "Li", "Li", "Li", "Li", "Li", "Li", "O", "O", "O", "O", "O", "O", "O", "O", "Si", "Si", "Si", "Si", "Si", "Si", "Si", "Si", "O", "O", "O", "O", "O", "O", "O", "O", "O", "O", "O", "O", "O", "O", "O", "O", "Li", "Li", "Li", "Li", "Li", "Li", "Li", "Li", "Co", "Co", "Co", "Co", "Co", "Co", "Co", "Co", "Co", "Co", "Co", "Co", "Co", "Co", "Co", "Co", "Co", "Co", "Co", "Co", "Co", "Co", "Co", "Co", "Co", "Co", "Co", "Co", "Co", "Co", "Co", "Co", "Co", "Co", "Co", "Co", "Co", "Co", "Co", "Co", "Co", "Co", "Co", "Co", "Co", "Co", "Co", "Co", "Co", "Co", "Co", "Co", "Co", "Co", "Co", "Co", "Co", "Co", "Co", "Co", "Co", "Co", "Co", "Co", "Co", "Co", "Co", "Co", "Co", "Co", "Co", "Co", "Co", "Co", "Co", "Co"], "positions_angstrom": [[-4.538, -2.345, 5.5], [0.801, -2.345, 5.5], [0.801, -6.996, 5.5], [-4.538, -6.996, 5.5], [-0.801, -4.671, 5.5], [-6.14, -4.671, 5.5], [-0.801, -0.02, 5.5], [-6.14, -0.02, 5.5], [-4.352, -4.212, 5.651], [0.988, -4.212, 5.651], [0.988, -8.863, 5.651], [-4.352, -8.863, 5.651], [-0.987, -1.887, 5.651], [-6.327, -1.887, 5.651], [-6.327, -6.538, 5.651], [-0.987, -6.538, 5.651], [-1.743, -2.292, 6.988], [-7.082, -2.292, 6.988], [3.597, -6.943, 6.988], [-1.743, -6.943, 6.988], [-3.597, -4.618, 6.988], [1.743, -4.618, 6.988], [1.743, -9.268, 6.988], [-3.597, -9.268, 6.988], [-2.046, -3.95, 6.983], [-7.385, -3.95, 6.983], [3.294, -8.6, 6.983], [-2.046, -8.6, 6.983], [-3.294, -1.625, 6.983], [-8.633, -1.625, 6.983], [2.046, -6.275, 6.983], [-3.294, -6.275, 6.983], [-1.012, -1.914, 8.359], [-6.351, -1.914, 8.359], [-6.351, -6.565, 8.359], [-1.012, -6.565, 8.359], [-4.328, -4.24, 8.359], [1.012, -4.24, 8.359], [1.012, -8.89, 8.359], [-4.328, -8.89, 8.359], [-0.838, -4.645, 8.622], [-6.178, -4.645, 8.622], [4.501, -9.295, 8.622], [-0.838, -9.295, 8.622], [-4.501, -2.32, 8.622], [0.838, -2.32, 8.622], [0.838, -6.97, 8.622], [-4.501, -6.97, 8.622], [-1.818, -2.328, 10.038], [-7.177, -2.348, 10.023], [3.511, -6.985, 10.03], [-1.831, -6.982, 10.035], [-3.496, -4.661, 10.027], [1.844, -4.659, 10.021], [1.855, -9.314, 10.02], [-3.511, -9.32, 10.03], [-1.64, -4.254, 10.363], [-6.98, -4.265, 10.293], [3.712, -8.912, 10.323], [-1.666, -8.897, 10.368], [-3.677, -1.935, 10.28], [-9.038, -1.95, 10.29], [1.644, -6.581, 10.28], [-3.684, -6.588, 10.294], [-4.401, -2.323, 11.647], [0.946, -2.318, 11.679], [0.946, -6.975, 11.659], [-4.401, -6.966, 11.668], [-0.896, -4.656, 11.714], [-6.248, -4.649, 11.658], [4.434, -9.296, 11.695], [-0.889, -9.314, 11.696], [-4.699, -3.978, 11.654], [0.638, -3.973, 11.726], [0.645, -8.631, 11.664], [-4.7, -8.62, 11.706], [-0.601, -1.649, 11.708], [-5.948, -1.662, 11.66], [-5.946, -6.304, 11.672], [-0.605, -6.306, 11.709], [-3.629, -1.906, 12.972], [-8.918, -1.885, 12.971], [1.745, -6.573, 12.968], [-3.608, -6.537, 12.982], [-1.67, -4.261, 13.065], [-7.009, -4.244, 12.99], [3.648, -8.896, 13.021], [-1.594, -8.942, 13.091], [-3.523, -4.649, 13.15], [1.872, -4.71, 13.185], [-3.502, -0.013, 13.16], [-8.804, -0.038, 13.193], [-1.824, -2.323, 13.181], [-7.146, -2.378, 13.18], [3.542, -7.008, 13.176], [-1.824, -7.016, 13.197], [-9.796, -8.033, 15.611], [-9.496, -10.514, 15.529], [-7.505, -9.008, 15.507], [-5.57, -7.533, 15.634], [-7.233, -11.455, 15.718], [-5.289, -9.987, 15.624], [-3.325, -8.502, 15.697], [-6.67, -16.301, 15.704], [-6.936, -13.873, 15.17], [-5.002, -12.438, 15.608], [-3.067, -10.971, 15.531], [-11.786, -9.438, 15.205], [-4.72, -14.887, 15.616], [-2.74, -13.398, 15.659], [-0.787, -11.913, 15.665], [-2.502, -15.854, 15.657], [-0.524, -14.369, 15.56], [-9.213, -12.927, 15.658], [1.741, -15.405, 15.46], [-10.361, -9.356, 17.451], [-10.039, -11.772, 17.559], [-8.109, -10.285, 17.53], [-6.133, -8.841, 17.522], [-7.788, -12.795, 17.525], [-5.832, -11.286, 17.572], [-3.879, -9.828, 17.539], [-12.549, -8.382, 17.52], [-7.55, -15.174, 17.49], [-5.586, -13.744, 17.48], [-3.592, -12.262, 17.535], [-1.638, -10.773, 17.48], [-5.262, -16.182, 17.579], [-3.319, -14.703, 17.564], [-1.329, -13.246, 17.553], [-8.37, -7.882, 17.526], [-1.072, -15.689, 17.535], [0.889, -14.248, 17.497], [-4.146, -7.353, 17.548], [-9.781, -8.036, 19.585], [-9.5, -10.484, 19.585], [-7.533, -9.015, 19.585], [-5.566, -7.546, 19.585], [-7.252, -11.463, 19.585], [-5.284, -9.994, 19.585], [-3.317, -8.526, 19.585], [-6.69, -16.358, 19.585], [-6.971, -13.91, 19.585], [-5.004, -12.442, 19.585], [-3.036, -10.973, 19.585], [-11.748, -9.505, 19.585], [-4.722, -14.889, 19.585], [-2.755, -13.421, 19.585], [-0.788, -11.952, 19.585], [-2.474, -15.868, 19.585], [-0.507, -14.4, 19.585], [-9.219, -12.931, 19.585], [1.741, -15.379, 19.585], [-10.343, -9.341, 21.589], [-10.062, -11.789, 21.589], [-8.095, -10.32, 21.589], [-6.128, -8.852, 21.589], [-7.814, -12.768, 21.589], [-5.847, -11.3, 21.589], [-3.879, -9.831, 21.589], [-12.591, -8.362, 21.589], [-7.533, -15.216, 21.589], [-5.566, -13.747, 21.589], [-3.598, -12.279, 21.589], [-1.631, -10.81, 21.589], [-5.284, -16.195, 21.589], [-3.317, -14.726, 21.589], [-1.35, -13.258, 21.589], [-8.376, -7.873, 21.589], [-1.069, -15.705, 21.589], [0.898, -14.237, 21.589], [-4.16, -7.383, 21.589]]}, "run_times": ["search of a film's placings with PET-MAD (172 atoms): 433 s on 16 vCPUs (AMD EPYC).", "r²SCAN+rVV10 relaxation of a slab (172 atoms): 2,290 s on 60 vCPUs (AMD EPYC).", "r²SCAN+rVV10 relaxation of a slab, 4 runs (76 to 96 atoms): 55 to 2,209 s each on 16 vCPUs (AMD EPYC, Intel Xeon).", "r²SCAN+rVV10 levels of a slab (172 atoms): 259 s on 60 vCPUs (Intel Xeon)."]}